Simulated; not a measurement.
{"formula": "UP2S7", "space_group": "Fddd", "property": "electric field gradients and quadrupole couplings", "method": {"name": "r²SCAN+rVV10", "program": "dft", "known_error": "In our tests on 74 crystals, none a known magnet or with a U, 83 quadrupole couplings lay typically 10% from the measured ones, but small ones can be far off, and in four salts with nearly degenerate d orbitals Fe's Mössbauer splittings were mostly 1.6 to 3 times too large."}, "notes": ["The gradients are for atoms at rest. Vzz is the tensor's principal value of largest size. A coupling is the size of eQVzz/h, for the isotope's tabulated quadrupole moment Q (Stone, IAEA, INDC(NDS)-0833, 2021). A site's number counts its element's sites in the structure's order.", "Spin–orbit coupling is left out, which can move the gradients at and beside U. In our tests it moved some heavy elements' by next to nothing, and Bi's in Bi₂Se₃ by over half.", "The gradients are those of the magnetic state, whose order, uneven filling of the orbitals or slight distortion can give a site a gradient or an asymmetry that the structure's symmetry forbids. Where it makes a site's atoms differ, the largest is given. An NQR line leaves out the hyperfine field of that order, which would split it.", "The remaining notes are on the crystal's structure and ground state.", "A partly filled 5f shell has several states in r²SCAN, and a calculation can end in one that is up to 0.1 eV per atom above the lowest, with another gap and another ranking of the magnetic orders.", "The ground state's moments on uranium are the spins alone, without the orbital moments that spin–orbit coupling brings. The real moments on uranium, and their order, may be quite different, or they may vanish.", "r²SCAN puts the filled 5f levels of uranium too high and the empty ones too low, so the real gap may be much wider than r²SCAN's.", "With spin–orbit coupling a gap in r²SCAN+rVV10 is usually too narrow, so it needn't be nearer the real one than the gap without.", "r²SCAN+rVV10 can choose the wrong magnetic order, or give one to a crystal that really has none."], "caution": "Some of these results are doubtful; see the notes after them.", "structure": {"origin_choice": 2, "cell": {"a": 8.973, "b": 15.101, "c": 30.355}, "sites": [["U", "16g", 0.125, 0.125, 0.0137], ["P", "32h", 0.1166, 0.3188, 0.0692], ["S", "16f", 0.125, 0.4027, 0.125], ["S", "32h", 0.0352, 0.2773, 0.4232], ["S", "32h", 0.0662, 0.0063, 0.9431], ["S", "32h", 0.0879, 0.3427, 0.73]], "relaxed_in": "r²SCAN+rVV10", "starting_structure": "a measured one from the Crystallography Open Database"}, "values": {"sites": {"U": {"Vzz_1e21_V_per_m2": null}, "P": {"Vzz_1e21_V_per_m2": -2.82, "asymmetry": 0.93}, "S1": {"Vzz_1e21_V_per_m2": -20.3, "asymmetry": 0.65, "Vzz_axis": "along a", "isotope": "33S", "quadrupole_coupling_size_MHz": 34.1, "highest_NQR_line_MHz": 18.2}, "S2": {"Vzz_1e21_V_per_m2": 17.2, "asymmetry": 0.27, "Vzz_axis": "towards a neighbouring P", "isotope": "33S", "quadrupole_coupling_size_MHz": 28.9, "highest_NQR_line_MHz": 14.6}, "S3": {"Vzz_1e21_V_per_m2": 15.1, "asymmetry": 0.21, "Vzz_axis": "towards a neighbouring P", "isotope": "33S", "quadrupole_coupling_size_MHz": 25.3, "highest_NQR_line_MHz": 12.8}, "S4": {"Vzz_1e21_V_per_m2": 17.4, "asymmetry": 0.05, "Vzz_axis": "towards a neighbouring P", "isotope": "33S", "quadrupole_coupling_size_MHz": 29.2, "highest_NQR_line_MHz": 14.6}}}, "ground_state": {"method": "r²SCAN+rVV10", "program": "dft", "energy_above_hull_meV_per_atom": 0, "magnetic_order": "ferromagnetic", "kind_of_order_is_decided_in_this_method": false}, "notes_on_the_results": {"notes": ["In 10²¹ V/m², Vzz comes out as −17.8 (asymmetry 0.91) at U. That isn't given as a value, since the f shell may be partly filled, and this calculation can't be relied on for which of its orbitals are filled.", "By Löwdin's projections, S1's p orbital along the axis of Vzz holds 1.81 electrons, and the two across it 1.26 each on average; S2's p orbital along the axis of Vzz holds 1.16 electrons, and the two across it 1.65 each on average; S4's p orbital along the axis of Vzz holds 1.16 electrons, and the two across it 1.65 each on average. These counts move charge from anions to cations, so they compare only between sites with like neighbours, and to about 0.03 electron. In our tests such counts followed large changes of a gradient, but not always those of about 10%.", "Where the asymmetry is near 1, Vzz's sign and axis say little.", "The remaining notes are on the crystal's structure and ground state.", "The magnetic order is undecided, since the lowest states are too close to rank with confidence.", "The gap depends on the order: in r²SCAN+rVV10 and on the same k-points, another state, with opposed spins and no net moment, has a gap that is 0.07 eV wider.", "The ground state's band edges weren't searched for again with spin–orbit coupling, so its gap with that may be too wide."]}, "run_times": {"this_property": ["r²SCAN+rVV10 single point with electric field gradients (40 atoms, 48 k-points, spin-polarised): 11 min on 16 vCPUs (AMD EPYC).", "r²SCAN+rVV10 single point (40 atoms, 48 k-points, spin-polarised): 13 min on 16 vCPUs (AMD EPYC).", "Together these used 6.4 vCPU-hours."]}}